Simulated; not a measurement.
{"formula": "Ti2MnPtC", "space_group": "P4/mmm", "property": "altermagnetism and spin splitting", "method": {"name": "r²SCAN", "program": "dft", "known_error": "Its classing of a given order agreed with a second analysis for all 137 antiferromagnets in our tests, so it is as sure as the calculated order and structure."}, "notes": ["In the calculated order, spins are opposed in all of the Mn–Mn pairs at 3.88 Å and in none at 4.17 Å. The real crystal's pattern can be another.", "The values leave out spin–orbit coupling.", "The remaining notes are on the crystal's structure and ground state.", "r²SCAN can give a metal moments that are too large, or that the real one lacks, and can choose the wrong order."], "structure": {"cell": {"a": 4.167, "c": 3.882}, "sites": [["Ti", "2e", 0, 0.5, 0.5], ["Mn", "1a", 0, 0, 0], ["Pt", "1c", 0.5, 0.5, 0], ["C", "1b", 0, 0, 0.5]], "relaxed_in": "r²SCAN", "starting_structure": "a calculated one from the Alexandria database"}, "values": {"is_altermagnet": false, "largest_spin_moment_within_a_sphere_μB": 2.9}, "ground_state": {"method": "r²SCAN", "program": "dft", "energy_above_hull_meV_per_atom": 132, "magnetic_order": "antiferromagnetic"}, "notes_on_the_results": {"notes": ["It isn't an altermagnet, since a translation takes one spin's atoms to the other's, which makes the two spins' bands the same at every k-point. None of the orders that were searched is one."]}}